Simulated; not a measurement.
{"formula": "KCrF3", "space_group": "I4/mcm", "property": "effective masses", "method": {"name": "r²SCAN+U without spin–orbit coupling or phonons, as the bare bands' conductivity masses, averaged over each edge's carriers at 300 K", "program": "The DFT code and BoltzTraP2 26.3.1"}, "notes": ["A carrier's mass is the harmonic mean over directions.", "The distance to the next band is the least at one k-point, among the states within 0.1 eV of the edge.", "The moments are held in their order, which a real crystal may have lost at 300 K. Another order, even of nearly the same energy, can halve or double a heavy mass.", "These masses can depend strongly on the U, and with the same U two codes differed by a quarter in one of our tests. Real carriers in such a crystal may hop as small polarons, which are left out.", "The remaining notes are on the crystal's structure and ground state.", "In our tests on five chlorides and bromides, the gap in r²SCAN with a U was up to 1.5 eV too narrow. We have tested no fluoride, whose gap may be several eV too narrow.", "r²SCAN+U can choose the wrong magnetic order, or give one to a crystal that really has none."], "caution": "Some of these results are doubtful; see the notes after them.", "structure": {"cell": {"a": 6.055, "c": 8.004}, "sites": [["K", "4a", 0, 0, 0.25], ["Cr", "4d", 0, 0.5, 0], ["F", "4b", 0, 0.5, 0.25], ["F", "8h", 0.2297, 0.7297, 0]], "relaxed_in": "r²SCAN+U (U = 1 eV on Cr)", "starting_structure": "a measured one from the Crystallography Open Database"}, "values": {"electron_mass_mₑ": 3.1, "electron_masses_by_direction_mₑ": {"in the ab plane": 11, "along c": 1.3}, "electron_density_of_states_mass_mₑ": 6.8, "effective_density_of_conduction_states_at_300_K_per_cm3": 4.5e+20, "distance_to_the_next_conduction_band_of_its_spin_eV": 0.0, "hole_mass_mₑ": 5.5, "hole_masses_by_direction_mₑ": {"in the ab plane": 4.1, "along c": 20}, "hole_density_of_states_mass_mₑ": 13, "effective_density_of_valence_states_at_300_K_per_cm3": 1.2e+21, "distance_to_the_next_valence_band_of_its_spin_eV": 0.08}, "ground_state": {"method": "r²SCAN+U", "program": "dft", "energy_above_hull_meV_per_atom": 46, "magnetic_order": "antiferromagnetic"}, "notes_on_the_results": {"notes": ["The gap of these bands, 1.99 eV, is well under HSE06's, 3.50, but HSE06 can overstate the gaps of such compounds, so either may be the nearer.", "The magnetic cell is twice as large as the crystal's primitive cell. That folds the bands, so the next band can be the same one, brought from another wavevector.", "The remaining notes are on the crystal's structure and ground state.", "The lowest calculated mixture of competing phases rests on the fitted energy of Cr, with which that metal's compounds are usually off by 0.1 eV for each of its atoms, and seldom by over 0.3. Alloys and other metal-rich compounds of Cr are left out in r²SCAN+U, and one of them might lower the mixture."], "on_the_method": {"known_error": "We have no test on magnets or on bands as narrow as its electrons' and holes', whose masses depend strongly on the functional and the U, and whose real carriers often hop as small polarons."}}, "run_times": {"this_property": ["r²SCAN+U single point with band energies, 7 runs (20 atoms, 144 k-points, spin-polarised): from 9 s (bands at 2 k-points) to 45 s (bands at 320 k-points) on 16 vCPUs, summing to 3.5 min.", "BoltzTraP2, band interpolation and Boltzmann transport (20 atoms, 8 bands, 687 irreducible k-points): 22 s on 4 vCPUs (Intel Xeon).", "Together these used 58 vCPU-minutes."]}}